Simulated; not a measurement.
{"material": "amorphous Ta₀.₇Zn₀.₃O₁.₄₉N₀.₃₇ on GaN", "family": "amorphous insulators on GaN and silicon carbide", "design": {"channel": "GaN", "host": "Ta", "guest": "Zn", "share": 0.3, "nitrogen": 0.2}, "what": "band alignment of amorphous Ta₀.₇Zn₀.₃O₁.₄₉N₀.₃₇ on GaN(0001)", "method": "The line-up is the mean of 10 stacks in r²SCAN, and the insulator's edges are the median of 6 vibrating cells in dielectric-dependent PBE0. All were quenched with the learned potential PET-MAD. The channel's edges are HSE06's, with spin–orbit coupling. The code is our DFT code, but for the channel's lattice and spin–orbit shift and the permittivity, which are VASP's. The interfaces are abrupt, with no interlayer. A stack has a gap if r²SCAN gives it over 0.3 eV at its one k-point. The others are averaged in, and the barriers are unsound if they are the majority. The optical permittivity is from r²SCAN in VASP.", "check_against_measurements": {"summary": "Barriers for holes were compared with 18 photoemission values from three groups, mostly of simple oxides on GaN. A change of insulator within one group's values was 0.63 eV off, against 1.03 eV for predicting no change, but among the metal oxides alone it was hardly better than predicting no change. Barriers for electrons failed the same check (1.6 eV off, no better than no change), and oxynitrides, the interface's own dipole and the other properties are unchecked.", "properties": {"barrier for holes": {"bar": "missed, with an error in a change of 0.63 eV, where 0.5 was allowed and predicting no change gives 1.03", "least_change_taken_as_resolved": "0.65 eV"}}, "failed": {"barrier for electrons": "an error in a change of 1.63 eV, against a bar of 0.50 and 1.60 for predicting no change"}}, "known_limit": "Against 12 measured cases on GaN and SiC, ten of this method's conduction edges were within about 0.8 eV, as often high as low. MgO's was about 3 eV too low, and that of an oxide of Al and Ti 1.5 eV too high. So a change in the barrier for electrons between insulators was no better than predicting none.", "caveats": ["By our own rule, a cell is partly crystallised if its cations' strongest Bragg peak is over half a perfect crystal's. Glassy ones have 0.15 to 0.4 of it, and some lie between.", "The hybrid's gaps of these glasses can miss those of real films by about 2 eV either way. Silica's is 9.9 eV against a measured 8.9 (Afanas'ev and Stesmans, 2000), and MgO's barriers on GaN are 2.3 eV for holes and 0.1 for electrons, against a measured 1.2 and 2.8 (Supardan and colleagues, 2019)."], "against_photoemission": "This very pair wasn't compared. In the check's Ta₂O₅ on GaN, the insulator's conduction edge over the channel's valence edge is 0.78 eV above one group's measured value, and the barrier for holes is 0.44 eV above one group's measured value. Nitrogen moves the valence edge, and this design may miss by another amount.", "percent_of_stacks_with_a_gap": 100.0, "channel_gap_ev": 3.154, "values": {"electron_barrier_ev": 0.963, "hole_barrier_ev": 0.212, "insulator_gap_ev": 4.329, "density_g_cm3": 7.335, "optical_permittivity": 4.63}, "standard_errors_of_sampling": {"electron_barrier_ev": 0.1, "hole_barrier_ev": 0.1, "insulator_gap_ev": 0.099, "density_g_cm3": 0.137, "optical_permittivity": 0.138}, "partly_crystallised_but_counted_with_the_rest": {"stacks": "0 of 10", "cells_of_the_glass": "0 of 6"}, "definitions": "The barrier for holes is the channel's valence edge less the insulator's, and that for electrons is the insulator's conduction edge less the channel's. By our own rule, the glass's valence edge passes over one filled level for every 20 anions, which in oxides usually puts it 0.2 to 0.7 eV under the highest, and with nitrogen can put it further. Its conduction edge passes over up to as many empty levels that are spread over fewer than ten atoms.", "run_times": ["r²SCAN and HSE06 on the channel's crystal in our DFT code (4 atoms): 11 s on 16 vCPUs (Intel Xeon).", "melt, quench and vibrations of the glass with PET-MAD, 6 runs (106 atoms): 2,419 to 3,362 s each on 4 vCPUs (AMD EPYC).", "r²SCAN relaxation of the glass in our DFT code, 6 runs (106 atoms): 447 to 1,446 s each on 16 vCPUs (Intel Xeon).", "levels of the glass in our DFT code, once with HSE06 and twice with dielectric-dependent PBE0, 6 runs (106 atoms): 379 to 686 s each on 16 vCPUs (Intel Xeon).", "melt and quench of the insulator on the channel with PET-MAD, 10 runs (291 atoms): 920 to 1,784 s each on 16 vCPUs (AMD EPYC, Intel Xeon).", "r²SCAN relaxation of the stack in our DFT code, 10 runs (381 atoms): 364 to 1,590 s each on 16 vCPUs (Intel Xeon)."]}